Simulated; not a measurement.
{"material": "amorphous Al₆₅Si₃₅ oxynitride with 48% N", "nominal_atomic_percent": {"Al": 27.65, "N": 27.58, "O": 29.88, "Si": 14.89}, "how_its_cells_were_made": "The learned potential PET-MAD-S 1.6 cooled 6 melts of about 101 atoms (starting temperature 3800 to 4200 K) at 83 to 91 K/ps, with its pressure corrected to DFT's, to 45% of their starting temperature, and then to 300 K in a few ps. VASP, in r²SCAN+rVV10 without spin, then relaxed each glass's atoms and volume at 0 K. Springs kept the hot anions from pairing. So fast a quench leaves more disorder than a real glass has, and the composition may really crystallise or unmix.", "cell": "Number 3 of 6. One cell's values scatter about the glass's.", "atoms_in_the_cell": {"Al": 27, "N": 27, "O": 30, "Si": 15}, "structure": {"method": "A learned potential's quench, last relaxed in r²SCAN+rVV10 by our DFT code.", "cubic_cell_side_angstrom": 10.238, "positions_angstrom": {"Al": [[8.65, 4.44, 6.91], [10.05, 3.23, 4.83], [4.88, 3.63, 1.39], [7.52, 1.52, 1.14], [2.24, 7.06, 0.87], [7.61, 4.8, 1.68], [8.92, 8.9, 6.01], [4.1, 9.04, 10.13], [8.0, 5.11, 4.42], [10.14, 6.38, 2.42], [6.73, 0.84, 5.53], [1.41, 9.09, 6.16], [5.74, 5.86, 6.84], [5.07, 6.44, 10.1], [0.54, 6.32, 6.16], [5.2, 0.66, 2.41], [3.76, 9.98, 4.8], [1.87, 2.15, 6.75], [3.4, 1.43, 9.82], [4.19, 2.56, 4.32], [7.09, 8.06, 8.72], [6.34, 8.56, 5.84], [7.08, 2.81, 3.4], [0.71, 8.49, 3.63], [2.39, 4.03, 9.89], [10.15, 5.28, 9.53], [2.31, 4.93, 2.78]], "N": [[4.34, 6.64, 3.37], [5.19, 10.02, 6.18], [2.17, 2.5, 8.54], [0.04, 7.93, 5.31], [7.67, 9.49, 4.79], [5.99, 4.89, 0.54], [6.54, 4.64, 3.27], [1.98, 0.64, 5.6], [1.04, 10.08, 2.9], [2.66, 8.51, 4.89], [1.76, 1.19, 0.49], [2.26, 5.62, 5.04], [6.32, 6.37, 8.65], [3.45, 1.14, 3.51], [7.76, 1.29, 7.01], [1.67, 6.97, 2.83], [9.31, 8.22, 2.47], [0.77, 2.5, 3.42], [8.49, 3.0, 1.9], [0.53, 3.54, 0.23], [7.32, 3.78, 8.17], [7.18, 0.06, 2.15], [3.48, 7.25, 9.55], [5.88, 1.87, 4.36], [3.83, 5.43, 7.48], [0.01, 2.61, 6.53], [3.92, 3.97, 3.03]], "O": [[5.35, 1.64, 8.15], [7.38, 5.44, 6.06], [5.16, 7.84, 1.04], [3.09, 3.14, 5.8], [5.96, 2.31, 1.81], [9.77, 5.02, 5.32], [0.24, 6.82, 0.55], [1.68, 5.41, 8.97], [3.5, 10.17, 8.64], [6.83, 7.68, 3.06], [5.7, 9.18, 8.84], [4.91, 4.73, 5.34], [7.35, 1.51, 9.71], [8.31, 3.27, 4.62], [8.44, 5.22, 0.0], [7.66, 8.35, 7.1], [4.83, 9.3, 3.31], [1.69, 7.39, 7.31], [2.52, 8.85, 0.94], [4.47, 0.38, 0.71], [9.82, 1.41, 8.85], [2.74, 5.31, 1.04], [8.18, 8.09, 10.04], [3.83, 3.1, 0.14], [0.56, 4.71, 2.47], [10.02, 9.99, 6.89], [0.11, 9.47, 0.33], [9.73, 5.58, 7.78], [5.35, 7.23, 5.88], [8.63, 5.71, 2.85]], "Si": [[9.45, 1.28, 7.27], [7.81, 9.05, 3.07], [5.29, 7.88, 2.69], [0.87, 2.05, 9.58], [1.38, 10.02, 1.24], [1.75, 1.09, 3.82], [4.95, 0.06, 7.85], [10.23, 3.21, 1.95], [3.38, 4.76, 6.02], [2.74, 6.49, 8.24], [9.42, 8.26, 0.75], [5.03, 5.1, 3.72], [2.84, 7.04, 4.19], [7.03, 4.96, 9.36], [6.96, 2.1, 8.3]]}}, "density": {"method": "The volume that VASP's r²SCAN+rVV10 gave after the learned potential's quench.", "known_error": "It was 4% from the measured density (root mean square) in 45 oxide glasses and dense films.", "g_per_cm3": 3.11}, "thermal_conductivity": {"method": "Calculated by the harmonic theory of Allen and Feldman, in r²SCAN+rVV10 without spin, by our plane-wave PAW DFT code. That relaxed the cell's atoms again at its volume, to 0.003 eV/Å, and found its force constants by perturbation theory, at 500 eV and Γ. They were interpolated to 4×4×4 wavevectors, with the long-ranged forces of the Born charges. A mode's diffusivity sums its couplings to the others by the heat flux, and we gave that sum's delta function a Gaussian's standard deviation of 1.6 meV, which is four spacings of the lower half of the modes. The modes have Bose–Einstein statistics, and the structure is frozen at every temperature. Anharmonicity, the long free paths of sound waves, any electrons' heat and a film's interfaces are left out.", "known_error": "It usually reads low, and it failed its check on films. For about 55 bulk oxide glasses at room temperature, it gave a median 0.8 of the measured value, and 0.65 to 1.1 for eight in ten. About a quarter of those were measured as diffusivities, which we multiplied by our own heat capacities. For 19 oxide and nitride films the median was 0.8 too, but that range was 0.5 to 1.6, and it predicted the changes between one laboratory's films no better than assuming none. In–Zn and In–Ga–Zn oxides read 0.45 to 0.75, and no oxide of Hf or Zr could be checked. Other temperatures are nearly unchecked, and the cold values can be much lower still, as Si₃N₄'s was at 100 K.", "cautions": ["Some of these results are doubtful; see the notes after them."], "at_300_k_w_per_m_k": 1.4, "along_x_y_and_z_at_300_k_w_per_m_k": [1.35, 1.46, 1.38], "by_temperature_w_per_m_k": {"100 K": 0.509, "150 K": 0.828, "200 K": 1.08, "250 K": 1.26, "300 K": 1.4, "400 K": 1.58, "500 K": 1.68, "600 K": 1.74}, "notes_on_the_results": {"cautions": ["In this cell, halving or doubling the Gaussian changes the value at 100 K by 12%."]}}, "dielectric_response": {"method": "Perturbation theory in r²SCAN+rVV10 by our DFT code, on a shifted 2×2×2 mesh, with the ions' part from the harmonic modes at Γ. One soft mode can dominate that part in a cell.", "known_error": "These weren't themselves checked against measurements. In 356 oxide cells both constants were a median 2% above those of a method in VASP, whose static constant erred by about 25% against measured oxides. That one was 1.6 to 1.8 times too high for five of nine films with much La or Zr, and only 0.4 to 0.6 of the four highest measured constants, those of Nb₂O₅, SrTa₂O₆, LaLuO₃ and a bismuth borate.", "electronic_dielectric_constant": 3.46, "static_dielectric_constant": 9.35, "mean_born_charges_e": {"Al": 2.81, "N": -2.32, "O": -2.0, "Si": 3.13}}, "run_times": ["r²SCAN+rVV10 relaxation, perturbation theory with a field and Allen–Feldman sums in our DFT code (99 atoms): 269 s on 16 vCPUs (AMD EPYC)."]}